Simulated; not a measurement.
{"formula": "Sr2MnAlTe5", "space_group": "Cmc2_1", "property": "electric field gradients and quadrupole couplings", "method": {"name": "r²SCAN+rVV10", "program": "dft", "known_error": "In our tests on 74 crystals, none a known magnet or with a U, 83 quadrupole couplings lay typically 10% from the measured ones, but small ones can be far off, and in four salts with nearly degenerate d orbitals Fe's Mössbauer splittings were mostly 1.6 to 3 times too large."}, "notes": ["The gradients are for atoms at rest. Vzz is the tensor's principal value of largest size. A coupling is the size of eQVzz/h, for the isotope's tabulated quadrupole moment Q (Stone, IAEA, INDC(NDS)-0833, 2021). A site's number counts its element's sites in the structure's order.", "Spin–orbit coupling is left out, which can move the gradients at and beside Te. In our tests it moved some heavy elements' by next to nothing, and Bi's in Bi₂Se₃ by over half.", "The gradients are those of the magnetic state, whose order, uneven filling of the orbitals or slight distortion can give a site a gradient or an asymmetry that the structure's symmetry forbids. Where it makes a site's atoms differ, the largest is given. An NQR line leaves out the hyperfine field of that order, which would split it.", "The remaining notes are on the crystal's structure and ground state.", "r²SCAN+rVV10 can give a metal moments that are too large, or that the real one lacks, and can choose the wrong order."], "caution": "Some of these results are doubtful; see the notes after them.", "structure": {"cell": {"a": 4.263, "b": 20.114, "c": 13.399}, "sites": [["Sr", "4a", 0, 0.1081, 0], ["Sr", "4a", 0, 0.1199, 0.3616], ["Mn", "4a", 0, 0.2274, 0.6272], ["Al", "4a", 0, 0.4278, 0.2135], ["Te", "4a", 0, 0.0503, 0.6025], ["Te", "4a", 0, 0.2754, 0.9898], ["Te", "4a", 0, 0.2999, 0.2595], ["Te", "4a", 0, 0.3609, 0.675], ["Te", "4a", 0, 0.4898, 0.3808]], "relaxed_in": "r²SCAN+rVV10", "starting_structure": "a calculated one from the Alexandria database"}, "values": {"sites": {"Sr1": {"Vzz_1e21_V_per_m2": 4.14, "asymmetry": 0.85, "isotope": "87Sr", "quadrupole_coupling_size_MHz": 30.5, "highest_NQR_line_MHz": 4.78}, "Sr2": {"Vzz_1e21_V_per_m2": 2.4, "asymmetry": 0.04, "isotope": "87Sr", "quadrupole_coupling_size_MHz": 17.7, "highest_NQR_line_MHz": 2.95}, "Mn": {"Vzz_1e21_V_per_m2": 1.46, "asymmetry": 0.15, "isotope": "55Mn", "quadrupole_coupling_size_MHz": 11.6, "highest_NQR_line_MHz": 3.48}, "Al": {"Vzz_1e21_V_per_m2": -0.93, "asymmetry": 0.71, "Vzz_axis": "towards a neighbouring Te", "isotope": "27Al", "quadrupole_coupling_size_MHz": 3.31, "highest_NQR_line_MHz": 0.919}, "Te1": {"Vzz_1e21_V_per_m2": 23.8, "asymmetry": 0.97}, "Te2": {"Vzz_1e21_V_per_m2": -23.4, "asymmetry": 0.38}, "Te3": {"Vzz_1e21_V_per_m2": 9.01, "asymmetry": 0.26}, "Te4": {"Vzz_1e21_V_per_m2": -11.7, "asymmetry": 0.9}, "Te5": {"Vzz_1e21_V_per_m2": 23.5, "asymmetry": 0.4}}}, "ground_state": {"method": "r²SCAN+rVV10", "program": "dft", "energy_above_hull_meV_per_atom": 73, "magnetic_order": "ferromagnetic", "kind_of_order_is_decided_in_this_method": false}, "notes_on_the_results": {"notes": ["By Löwdin's projections, Al's p orbital along the axis of Vzz holds 0.64 electrons, and the two across it 0.61 each on average. These counts move charge from anions to cations, so they compare only between sites with like neighbours, and to about 0.03 electron. In our tests an imbalance of under 0.2 electron followed the gradient poorly.", "At Sr1, Sr2, Mn, Te1, Te2, Te3, Te4 and Te5, a coarser mesh of k-points may change the gradient by up to a quarter, or by 0.04 × 10²¹ V/m² where it is small.", "Where the asymmetry is near 1, Vzz's sign and axis say little.", "The remaining notes are on the crystal's structure and ground state.", "The magnetic order is undecided, since the lowest states are too close to rank with confidence."]}, "run_times": {"this_property": ["r²SCAN+rVV10 single point with electric field gradients, 2 runs (18 atoms, spin-polarised): 2.4 min (160 k-points) and 4.1 min (432 k-points) on 16 vCPUs (AMD EPYC).", "r²SCAN+rVV10 single point (18 atoms, 160 k-points, spin-polarised): 2.3 min on 16 vCPUs (AMD EPYC).", "Together these used 2.4 vCPU-hours."]}}